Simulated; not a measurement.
{"material": "amorphous SiO₂/largely crystalline HfO₂ with an oxide layer of 50% Ba and 50% P", "family": "dipole layers between amorphous silica and largely crystalline hafnia", "design": {"dopant": "P", "codopant": "Ba", "share": 50}, "added_cations_1e14_per_cm2": {"Ba": 3.63, "P": 3.63}, "method": "Learned potentials made this structure. NEP89 quenched the two films, and PET-MAD relaxed them, and then, with every mass set to 25 u, melted the middle of the stack at 5000 K, held it at 3200 K for 4.5 ps, cooled it to 1400 K in 9 ps and then to 100 K, and relaxed it. r²SCAN at 500 eV (PAW, Γ point, dipole correction) then relaxed it for up to 12 steps, towards 0.12 eV/Å. Atoms tagged 0 stayed where the potentials put them, and those tagged 2 moved as one body. The undoped stacks' and crystalline oxides' values were calculated beforehand in the DFT code, with the same PAW files. A threshold shift is the vacuum step of a blank, which is the same stack with a layer of HfO₂, less this stack's. In trials with P alone, no chain of bonds joined the silica to the hafnia in 3 of 16 cells. The shift of such a cell is that of two separate faces with the oxide between them, and not of a bonded gate stack.", "check_against_measurements": "This method missed its check: for six elements, differences between mean shifts were 0.32 V off, where 0.25 was allowed and predicting no change gives 0.44. That supports a large change's direction, and not its size. The other quantities are unchecked. No measured shift was compared for Ba. No measured shift was compared for P.", "limits": "There is no silicon channel, gate metal or fixed charge, and the layer was put at the interface by hand. The potentials have no explicit long-range electrostatics. PET-MAD's energies favour large dipoles more than r²SCAN's do, so it probably exaggerates differences between layers. The slab's free faces can set its gap. The melt's height is fixed by an assumed volume for each oxide, which the added thickness mostly repeats.", "note": "This is one small glass. Its step scatters from glass to glass by 0.6 to 1.2 V, depending on the layer, so only the mean of many is a prediction. A state's shares are as the DFT code divides it among the atoms, and another division would give other shares.", "zero_of_the_shifts": "The blank only adds HfO₂ to HfO₂, which should shift nothing, yet its vacuum step lies 0.26 ± 0.05 V from that of the stack with no layer, for an unknown cause. So the zero of these shifts is unsure by about that much, and those from the blank were mostly more negative than the measured ones.", "threshold_shift_of_all_cells_V": {"mean": -0.84, "standard_error": 0.082, "cells": 128, "mean_from_the_stack_with_no_layer": -0.575}, "r2SCAN": {"vacuum_step_hafnia_less_silica_eV": -0.751, "slab_gap_eV": 4.018, "highest_filled_state_shares": {"O": 0.95, "Si": 0.0, "Hf": 0.05, "Ba": 0.0, "P": 0.0}, "lowest_empty_state_shares": {"O": 0.39, "Si": 0.0, "Hf": 0.61, "Ba": 0.0, "P": 0.0}, "threshold_shift_V": -0.34, "largest_force_left_eV_per_angstrom": 0.071, "dopants": {"Ba": {"effective_coordination_number": 5.83, "oxygen_bond_angstrom": 2.727, "share_of_its_oxygens_on_Si": 0.33, "share_of_its_oxygens_on_Hf": 0.5}, "P": {"effective_coordination_number": 3.95, "oxygen_bond_angstrom": 1.533, "share_of_its_oxygens_on_Si": 0.31, "share_of_its_oxygens_on_Hf": 0.5}}, "Si_O_Si_bridges": 42, "oxygens_on_one_Si": 12, "O_O_bonds": 0}, "structure_from_the_learned_potentials": {"cell_angstrom": [10.5, 10.5, 30.0], "elements": "O O O Si O O Si Si O O O O O O Si O O Si Si O O O Si O O Si Si Si Si O O O Si Si O O O O O O O O O Si O Si O O O O O O Si Si Si O Si O Si O Si O O Si O Si Si O O O O O O O Hf Hf O O O Hf O O O Hf O Hf Hf O O O O Hf O Hf O O Hf O Hf O Hf O O Hf O Hf O O O O O O Hf O O O O Hf Hf Hf O O O O O Hf O Hf O O O Hf Hf Hf O O Hf O Hf O O O O O O Ba O O P O Ba O Ba O O P O O O P P O Ba O O O", "tags": "0101010001001100011110011111000000101000011100110011001110000000111100112121111221111222211111112111122221221222211122112221111212112112212211211111111111111111111111", "positions_angstrom": [[1.491, 1.993, 8.804], [2.246, 4.137, 10.549], [9.067, 2.102, 5.298], [6.704, 10.167, 11.194], [9.126, 8.83, 7.456], [2.874, 5.444, 12.97], [10.117, 4.784, 8.18], [3.852, 3.66, 6.467], [1.049, 8.034, 7.523], [6.312, 8.867, 12.082], [8.272, 7.332, 5.456], [5.706, 0.946, 8.025], [7.264, 2.089, 9.766], [0.443, 10.112, 8.906], [5.2, 6.271, 7.082], [8.322, 10.027, 5.261], [3.523, 3.583, 8.028], [1.091, 0.738, 9.833], [2.031, 4.315, 12.204], [0.583, 6.489, 14.352], [9.692, 1.47, 13.483], [2.605, 4.09, 5.555], [10.39, 8.672, 8.459], [3.913, 8.19, 13.289], [0.461, 4.458, 12.578], [9.247, 1.411, 11.962], [8.7, 1.758, 14.775], [10.346, 5.928, 12.981], [1.323, 4.971, 5.93], [8.034, 4.657, 5.652], [4.728, 7.453, 6.076], [4.507, 6.543, 8.529], [7.152, 0.854, 8.776], [3.943, 8.838, 6.372], [2.16, 7.133, 9.66], [4.949, 4.838, 6.378], [0.036, 5.301, 9.694], [9.481, 3.463, 7.476], [6.614, 1.457, 5.58], [8.233, 0.871, 7.558], [0.058, 4.29, 5.19], [7.25, 9.967, 9.648], [2.328, 2.824, 12.848], [3.593, 7.736, 9.178], [1.112, 4.947, 7.558], [1.286, 8.006, 5.91], [10.472, 1.061, 10.968], [3.823, 2.275, 10.257], [4.82, 10.1, 5.945], [6.773, 6.34, 7.343], [8.217, 4.371, 9.504], [10.077, 7.795, 9.748], [9.26, 3.594, 5.859], [5.319, 1.043, 6.435], [2.72, 3.071, 9.36], [4.335, 8.19, 10.55], [3.803, 0.946, 11.151], [9.29, 6.03, 7.541], [9.034, 8.709, 5.832], [0.013, 8.662, 5.182], [8.076, 6.075, 6.459], [2.578, 8.879, 5.522], [1.52, 6.485, 5.433], [8.101, 0.973, 5.935], [7.969, 0.382, 11.895], [4.927, 7.823, 12.07], [0.712, 6.681, 10.229], [0.636, 6.846, 11.818], [3.565, 8.89, 7.951], [4.25, 2.17, 6.039], [5.292, 0.392, 10.957], [8.754, 2.904, 11.512], [6.846, 5.424, 24.112], [5.322, 4.147, 20.452], [4.134, 5.661, 24.211], [5.793, 0.686, 18.608], [2.405, 1.303, 14.934], [9.214, 0.756, 15.913], [7.831, 5.588, 19.176], [4.251, 1.758, 24.251], [8.158, 0.309, 24.253], [7.747, 3.786, 17.202], [5.017, 7.253, 20.156], [9.838, 8.996, 20.859], [2.494, 2.85, 17.714], [6.916, 7.351, 23.425], [1.352, 3.617, 22.642], [5.213, 7.374, 24.644], [10.432, 3.541, 24.231], [4.1, 10.034, 18.977], [3.302, 9.649, 22.076], [3.884, 5.641, 20.435], [7.76, 3.884, 21.174], [1.219, 4.075, 18.692], [8.365, 1.221, 21.894], [6.018, 0.03, 20.642], [9.509, 9.132, 24.046], [0.007, 5.14, 22.272], [6.872, 3.812, 19.222], [7.149, 1.654, 14.435], [9.44, 1.656, 20.138], [7.975, 8.109, 24.818], [8.262, 6.234, 22.28], [9.125, 5.161, 23.805], [5.642, 2.008, 22.818], [4.124, 2.709, 16.681], [2.665, 2.168, 23.169], [4.845, 5.448, 22.396], [2.604, 5.396, 15.964], [2.28, 5.074, 23.648], [2.929, 0.05, 24.41], [8.434, 9.065, 22.336], [6.336, 3.93, 22.663], [9.939, 8.565, 17.225], [3.646, 5.767, 18.254], [0.743, 10.362, 20.865], [10.208, 6.821, 24.291], [4.124, 8.988, 23.881], [2.72, 6.927, 14.45], [8.981, 10.248, 17.613], [4.582, 3.708, 24.726], [5.442, 0.069, 24.371], [7.97, 3.348, 23.71], [4.37, 7.016, 15.961], [6.976, 10.152, 17.414], [9.145, 5.449, 20.557], [4.569, 0.795, 16.747], [9.336, 1.853, 23.588], [10.313, 3.586, 17.208], [0.157, 0.403, 24.198], [10.273, 7.146, 20.609], [0.292, 6.919, 16.534], [6.778, 0.168, 22.745], [4.588, 9.077, 20.61], [2.168, 4.165, 20.603], [2.828, 7.401, 24.107], [1.638, 0.272, 22.678], [2.551, 6.822, 21.373], [1.244, 6.879, 22.899], [5.749, 8.822, 22.478], [0.273, 1.98, 22.056], [10.071, 3.635, 19.866], [0.786, 8.848, 23.014], [10.336, 1.009, 18.479], [0.813, 5.92, 18.155], [5.823, 10.053, 14.975], [8.771, 6.001, 12.841], [4.28, 2.826, 14.49], [7.658, 3.408, 10.508], [5.615, 6.416, 12.202], [6.577, 4.56, 13.869], [6.518, 3.954, 11.295], [7.575, 6.63, 10.572], [8.708, 9.928, 19.638], [7.648, 1.887, 19.246], [9.064, 4.105, 16.523], [2.442, 0.198, 10.629], [9.2, 5.604, 16.187], [4.954, 4.636, 16.454], [3.162, 1.992, 13.849], [3.922, 5.754, 16.739], [5.387, 2.648, 18.251], [2.035, 10.409, 17.254], [3.805, 0.965, 12.822], [1.837, 8.07, 15.852], [9.002, 3.378, 15.11]]}, "structure_after_r2SCAN": {"cell_angstrom": [10.5, 10.5, 30.0], "elements": "O O O Si O O Si Si O O O O O O Si O O Si Si O O O Si O O Si Si Si Si O O O Si Si O O O O O O O O O Si O Si O O O O O O Si Si Si O Si O Si O Si O O Si O Si Si O O O O O O O Hf Hf O O O Hf O O O Hf O Hf Hf O O O O Hf O Hf O O Hf O Hf O Hf O O Hf O Hf O O O O O O Hf O O O O Hf Hf Hf O O O O O Hf O Hf O O O Hf Hf Hf O O Hf O Hf O O O O O O Ba O O P O Ba O Ba O O P O O O P P O Ba O O O", "tags": "0101010001001100011110011111000000101000011100110011001110000000111100112121111221111222211111112111122221221222211122112221111212112112212211211111111111111111111111", "positions_angstrom": [[1.491, 1.993, 8.804], [2.247, 4.139, 10.467], [9.067, 2.102, 5.298], [6.752, 10.143, 11.148], [9.126, 8.83, 7.456], [2.929, 5.399, 12.833], [10.117, 4.784, 8.18], [3.852, 3.66, 6.467], [1.049, 8.034, 7.523], [6.357, 8.856, 12.042], [8.272, 7.332, 5.456], [5.706, 0.946, 8.025], [7.244, 2.11, 9.732], [0.462, 10.123, 8.809], [5.2, 6.271, 7.082], [8.322, 10.027, 5.261], [3.523, 3.583, 8.028], [1.154, 0.688, 9.763], [2.047, 4.279, 12.114], [0.666, 6.409, 14.284], [9.787, 1.438, 13.369], [2.605, 4.09, 5.555], [10.39, 8.672, 8.459], [3.961, 8.173, 13.227], [0.484, 4.437, 12.489], [9.332, 1.354, 11.859], [8.718, 1.827, 14.558], [10.393, 5.901, 12.924], [1.323, 4.971, 5.93], [8.034, 4.657, 5.652], [4.728, 7.453, 6.076], [4.507, 6.543, 8.529], [7.152, 0.854, 8.776], [3.943, 8.838, 6.372], [2.182, 7.161, 9.658], [4.949, 4.838, 6.378], [0.05, 5.338, 9.683], [9.481, 3.463, 7.476], [6.614, 1.457, 5.58], [8.233, 0.871, 7.558], [0.058, 4.29, 5.19], [7.27, 9.945, 9.598], [2.342, 2.77, 12.7], [3.61, 7.748, 9.172], [1.112, 4.947, 7.558], [1.286, 8.006, 5.91], [10.571, 0.951, 10.926], [3.827, 2.249, 10.227], [4.82, 10.1, 5.945], [6.773, 6.34, 7.343], [8.297, 4.358, 9.427], [10.098, 7.828, 9.768], [9.26, 3.594, 5.859], [5.319, 1.043, 6.435], [2.724, 3.052, 9.337], [4.384, 8.223, 10.514], [3.839, 0.889, 11.069], [9.29, 6.03, 7.541], [9.034, 8.709, 5.832], [0.013, 8.662, 5.182], [8.076, 6.075, 6.459], [2.578, 8.879, 5.522], [1.52, 6.485, 5.433], [8.101, 0.973, 5.935], [8.048, 0.334, 11.813], [4.972, 7.814, 12.018], [0.737, 6.704, 10.22], [0.693, 6.855, 11.804], [3.565, 8.89, 7.951], [4.25, 2.17, 6.039], [5.359, 0.403, 10.918], [8.888, 2.842, 11.351], [6.945, 5.337, 23.796], [5.472, 4.043, 20.208], [4.233, 5.574, 23.896], [5.857, 0.576, 18.367], [2.425, 1.353, 14.845], [9.027, 0.758, 15.697], [7.931, 5.489, 18.878], [4.35, 1.671, 23.936], [8.257, 0.222, 23.938], [7.885, 3.658, 16.94], [5.17, 7.137, 19.821], [9.964, 8.913, 20.582], [2.587, 2.703, 17.544], [7.014, 7.264, 23.11], [1.451, 3.53, 22.327], [5.311, 7.287, 24.329], [10.531, 3.454, 23.915], [4.167, 9.916, 18.706], [3.392, 9.568, 21.764], [4.02, 5.559, 20.176], [7.92, 3.76, 20.853], [1.361, 4.028, 18.425], [8.464, 1.126, 21.588], [6.085, -0.07, 20.351], [9.607, 9.044, 23.731], [0.105, 5.047, 21.96], [6.99, 3.692, 18.936], [7.188, 1.843, 14.112], [9.565, 1.601, 19.866], [8.073, 8.022, 24.503], [8.36, 6.147, 21.965], [9.223, 5.074, 23.49], [5.74, 1.92, 22.503], [4.187, 2.608, 16.463], [2.764, 2.08, 22.854], [4.943, 5.361, 22.081], [2.81, 5.171, 15.728], [2.379, 4.986, 23.333], [3.028, -0.037, 24.095], [8.532, 8.977, 22.021], [6.435, 3.842, 22.348], [10.002, 8.587, 16.946], [3.742, 5.595, 18.019], [0.846, 10.302, 20.535], [10.306, 6.734, 23.976], [4.222, 8.9, 23.565], [2.828, 6.831, 14.348], [9.001, 10.223, 17.396], [4.68, 3.621, 24.41], [5.541, -0.019, 24.056], [8.068, 3.261, 23.394], [4.519, 6.857, 15.758], [7.006, 9.986, 17.202], [9.258, 5.363, 20.246], [4.664, 0.718, 16.475], [9.434, 1.766, 23.273], [10.467, 3.599, 16.909], [0.255, 0.316, 23.883], [10.408, 7.062, 20.367], [0.323, 6.904, 16.367], [6.877, 0.081, 22.43], [4.675, 8.938, 20.316], [2.286, 4.113, 20.326], [2.926, 7.314, 23.791], [1.736, 0.184, 22.362], [2.715, 6.798, 21.075], [1.343, 6.791, 22.584], [5.848, 8.735, 22.162], [0.369, 1.903, 21.74], [10.215, 3.563, 19.56], [0.885, 8.76, 22.699], [10.412, 0.957, 18.184], [0.907, 5.892, 17.942], [6.076, 10.07, 14.774], [8.822, 6.014, 12.79], [4.332, 2.796, 14.279], [7.75, 3.404, 10.447], [5.657, 6.409, 12.123], [6.638, 4.569, 13.848], [6.668, 4.0, 11.27], [7.623, 6.604, 10.542], [8.808, 9.821, 19.382], [7.768, 1.755, 18.929], [9.18, 4.091, 16.286], [2.526, 0.105, 10.478], [9.213, 5.604, 16.016], [5.163, 4.505, 16.291], [3.18, 1.963, 13.716], [4.09, 5.587, 16.523], [5.464, 2.538, 18.026], [2.108, 10.315, 17.091], [3.767, 0.872, 12.728], [1.97, 7.936, 15.772], [9.134, 3.419, 14.851]]}, "run_times": ["melt and quench of 2 cells with the learned potential PET-MAD, 64 runs (166 atoms): 2,567 to 7,205 s each on 4 vCPUs (AMD EPYC, Intel Xeon).", "r²SCAN relaxation, 128 runs (166 atoms): 124 to 1,775 s each on 16 vCPUs (AMD EPYC, Intel Xeon).", "HSE06 single point, 4 runs (166 atoms): 391 to 830 s each on 16 vCPUs (AMD EPYC)."]}